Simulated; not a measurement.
{"formula": "La3In2Ga2", "space_group": "C2/m", "property": "magnetic ground state among collinear orders", "method": {"name": "r²SCAN", "program": "dft", "known_error": "On metals with no moment on V to Ni or in an f shell in our tests, it told rightly whether a magnet has a net moment or is an antiferromagnet in 4 of 7, gave moments to 7 of 18 that have no magnetic order, and made weak magnets' moments several times too large. Its competing phases and elements may have used any of our builds. Put on one zero, their energies agreed within 0.13 meV per atom in nine of ten, but about one magnetic run in fifty ended in another state."}, "notes": ["The moments are spins alone, and a site's is that within a sphere whose radius is about 0.4 of its atom's shortest bond.", "A label such as La2 counts that element's sites, in the structure's order.", "The polarisation is averaged over about 0.1 eV."], "caution": "Some of these results are doubtful; see the notes after them.", "values": {"magnetic_order": "ferromagnetic", "kind_of_order_is_decided_in_this_method": false, "net_moment_μB_per_formula_unit": 0.45, "magnetisation_T": 0.026, "site_moments_μB": {"La2": 0.06}, "spin_polarisation_at_fermi_level_percent": 10, "list_of_orders": [{"order": "parallel spins", "energy_meV_per_magnetic_atom": -4.6}, {"order": "no moments", "energy_meV_per_magnetic_atom": 0}]}, "structure": {"cell": {"a": 12.107, "b": 4.246, "c": 8.654, "beta": 114.59}, "sites": [["La", "2a", 0, 0, 0], ["La", "4i", 0.1926, 0, 0.6539], ["In", "4i", 0.4692, 0, 0.6653], ["Ga", "4i", 0.311, 0, 0.0555]], "relaxed_in": "r²SCAN", "starting_structure": "a calculated one from the Alexandria database"}, "ground_state": {"method": "r²SCAN", "program": "dft", "energy_above_hull_meV_per_atom": 44}, "notes_on_the_results": {"notes": ["By their coarse meshes of k-points, the list's energies can be several meV off.", "The magnetic order is undecided, since the lowest states are too close to rank with confidence. One of them has no moments, and the values are for another. DFT often gives a metal weak moments that the real one lacks, so this one's may not be real.", "No state is clearly lower than this one, of those found from eight collinear starts. The list's distances and energies, per magnetic atom, are from rougher runs with fewer k-points, on the structure relaxed from parallel spins. With the full k-points, and relaxed only where that promised a gain, the best other state lies 2.3 meV per magnetic atom higher. Most of the moment lies outside the spheres of the atoms that count as magnetic, so these energies aren't couplings between those atoms' spins. One rougher run, whose opposed spins are slight within the atomic spheres, ended 2.2 meV per magnetic atom above parallel spins, and isn't counted among the other states. The atoms that count as magnetic here are 2/3 of the La."]}}